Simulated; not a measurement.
{"formula": "CsErSiS4", "space_group": "P2_12_12_1", "property": "surface energy and band edges", "of": {"face": "(0 1 1)", "termination": "S (out of 3 S), with half a plane of Er at 0.96 Å, S at 1.23 Å, Si at 1.58 Å, 2 S (out of 3 S) at 1.97 Å and Cs at 2.24 Å beneath it as cut"}, "method": {"name": "r²SCAN+rVV10 on a slab, with HSE06 for the band edges that are marked so", "program": "our DFT code", "known_error": "In our tests on ten faces, ionisation energies were on average 0.4 eV off in HSE06 and 0.8 in r²SCAN, and up to 1.1 and 1.7 too low (MgO), and seven faces' affinities 0.3 and 0.4 eV off on average, and up to 0.9 and 1.2; the surface energy is untested."}, "notes": ["The band edges are the crystal's own, and leave out the face's states in the gap.", "The cut isn't flat, but goes round some atoms.", "The cut breaks 8.5 Cs–S (3.40 to 3.70 Å) and 5.1 Er–S (2.80 to 2.93 Å) bonds per nm², for the two new faces together.", "The band edges leave out the 4f levels of Er, which may really lie in the gap and set the ionisation energy or the affinity.", "The slab is bare and stoichiometric. A learned potential (PET-OMat) chose its cut and starting positions, from which r²SCAN+rVV10 relaxed it, with its middle held. A reconstruction may have been missed.", "The remaining notes are on the crystal's structure and ground state.", "Er is calculated as trivalent, with its 4f electrons held in the core, so their moment and levels are left out. Its PAW file is pslibrary's, regenerated with an added f projector that was set by agreement with VASP.", "The gap in r²SCAN+rVV10 is usually too narrow, but the 4f levels that are left out, above all Pr's and Tb's, can really lie inside a wide gap, and make the real one narrower still."], "values": {"surface_energy_J_per_m2": 0.37, "ionisation_energy_eV": 6.04, "electron_affinity_eV": 2.74, "ionisation_energy_hse06_eV": 6.43, "electron_affinity_hse06_eV": 2.46, "gap_at_face_eV": 3.0, "filled_surface_states_above_valence_top_eV": 0.3, "tensile_surface_stress_averaged_over_directions_N_per_m": 0.2, "outer_atoms_move_out_from_slab_middle_A": {"S": -0.12}}, "structure": {"cell": {"a": 6.267, "b": 6.633, "c": 17.537}, "sites": [["Cs", "4a", 0.001, 0.0102, 0.0309], ["Er", "4a", 0.2078, 0.5186, 0.7281], ["Si", "4a", 0.2098, 0.0205, 0.3324], ["S", "4a", 0.0571, 0.5155, 0.0955], ["S", "4a", 0.0641, 0.7465, 0.8528], ["S", "4a", 0.1021, 0.2459, 0.8437], ["S", "4a", 0.1055, 0.0769, 0.2196]], "relaxed_in": "r²SCAN+rVV10", "starting_structure": "a measured one from the Crystallography Open Database", "slab": {"atoms": 84, "thickness_A": 18.6, "surface_cell": {"a": 6.27, "b": 18.75, "gamma": 90.0}}}, "ground_state": {"method": "r²SCAN+rVV10", "program": "our DFT code", "energy_above_hull_meV_per_atom": 0, "magnetic_order_without_4f_moments": "none"}, "run_times": {"this_property": ["The learned potential PET-OMat, first guess at the structure, which DFT may not use (28 atoms): 9 s on 4 vCPUs (AMD EPYC).", "The learned potential PET-OMat, screening and relaxations of candidate slabs, 4 runs: from 1.9 min (at most 128 atoms, 1 face) to 11 min (at most 128 atoms, 14 faces) on 16 vCPUs, summing to 20 min.", "Our DFT code, r²SCAN+rVV10 relaxation in a fixed cell, 7 runs (cell with vacuum): from 23 s (28 atoms, 9 k-points, 5 steps) to 70 s (84 atoms, 3 k-points, 5 steps) on 16 vCPUs (AMD EPYC), summing to 5.2 min.", "Our DFT code, r²SCAN+rVV10 single point, 12 runs: from 13 s (28 atoms, 16 k-points, cell with vacuum) to 79 s (84 atoms, 8 k-points, cell with vacuum) on 16 vCPUs (AMD EPYC), summing to 6.6 min.", "Our DFT code, r²SCAN+rVV10 single point (28 atoms, 4 k-points, cell with vacuum): 21 s on 4 vCPUs (AMD EPYC).", "Our DFT code, r²SCAN+rVV10 single point with band energies, 3 runs (cell with vacuum): from 76 s (56 atoms, 16 k-points, bands at 16 k-points) to 2.5 min (84 atoms, 8 k-points, bands at 10 k-points) on 16 vCPUs, summing to 5.9 min.", "Our DFT code, r²SCAN+rVV10 single point with band energies, 2 runs (28 atoms, bands at 1 k-point): 17 s (8 k-points) and 22 s (12 k-points) on 4 vCPUs (AMD EPYC).", "Our DFT code, HSE06 single point with band energies (28 atoms, 8 k-points, bands at 2 k-points): 2.2 min on 32 vCPUs (Intel Xeon).", "Our DFT code, HSE06 single point, 2 runs (cell with vacuum): 2.7 min (28 atoms, 4 k-points) and 12 min (56 atoms, 2 k-points) on 16 vCPUs (AMD EPYC).", "Our DFT code, HSE06 single point (56 atoms, 2 k-points, cell with vacuum): 18 min on 32 vCPUs (AMD EPYC).", "Together these used 25 vCPU-hours.", "These runs were for 4 cuts of its faces together."]}}